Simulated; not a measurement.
{"formula": "SrAg3Sb2", "space_group": "C2/m", "property": "relaxed structure and formation energy", "method": {"name": "r²SCAN+rVV10", "program": "dft"}, "notes": ["A learned potential took the relaxation's first steps, and DFT finished it. No distortion of lower symmetry was looked for, except any that an order of spins or orbitals brings, so the crystal may be unstable against one.", "The values with spin–orbit coupling rest on a further run, with no atom moved. All the others leave it out.", "The hull is built from a list of measured and predicted phases of these elements, in the same method. Most of those were relaxed by a learned potential and then loosely by DFT, which in a few left the potential's cell as it was.", "In our tests the cohesive energies of 22 transition metals missed by 0.4 eV per atom on average, and a compound carries its elements' errors in proportion.", "The states at the Fermi level are averaged over about 0.1 eV.", "A label such as Ag1 counts that element's sites, in the structure's order.", "The formation energy is relative to fcc Sr (ferromagnetic in r²SCAN+rVV10, unlike the real metal; the moments lower that metal by about 8 meV per Sr atom), fcc Ag and rhombohedral Sb.", "Our list of phases has no other structure of this formula, so none was compared."], "values": {"formation_energy_eV_per_atom": -0.399, "energy_above_hull_meV_per_atom": 36, "cohesive_energy_eV_per_atom": 3.24, "band_gap_eV": 0.0, "states_at_fermi_level_per_eV_per_atom": 0.25, "unenhanced_sommerfeld_coefficient_mJ_per_K2_per_mol_of_atoms": 0.59, "density_g_per_cm3": 7.44, "volume_Å3_per_atom": 24.37, "magnetic_order": "none", "formation_energy_with_spin_orbit_eV_per_atom": -0.399, "band_gap_with_spin_orbit_eV": 0.0, "states_at_fermi_level_with_spin_orbit_per_eV_per_atom": 0.24, "dimensions_of_bonding": 3, "is_polar": false, "nearest_neighbours_Å": {"Ag–Sb": 2.75, "Sr–Sb": 3.38}, "neighbours": {"Sr": "7 Sb at 3.38 to 3.53 Å and 7 Ag at 3.69 to 3.87 Å", "Ag1": "3 Sb (2 at 2.78 and 1 at 2.80 Å), 7 Ag at 2.88 to 3.31 Å and 2 Sr at 3.71 and 3.87 Å", "Ag2": "4 Sb (1 at 2.80, 1 at 2.88 and 2 at 3.07 Å), 5 Ag (1 at 2.83, 2 at 2.88 and 2 at 3.23 Å) and 3 Sr (1 at 3.69 and 2 at 3.77 Å)", "Ag3": "3 Sb (1 at 2.75 and 2 at 2.87 Å), 6 Ag at 2.83 to 3.31 Å and 2 Sr at 3.77 Å [1 more Sb at 3.51 Å]", "Sb1": "6 Ag (2 at 2.80, 2 at 2.87 and 2 at 3.07 Å) and 3 Sr (2 at 3.38 and 1 at 3.40 Å)", "Sb2": "4 Ag (1 at 2.75, 2 at 2.78 and 1 at 2.88 Å), 1 Sb at 2.90 Å and 4 Sr (2 at 3.52 and 2 at 3.53 Å) [1 more Ag at 3.51 Å]"}, "lowest_mixture_of_other_formulas": [{"formula": "SrAgSb", "space_group": "P6_3/mmc", "share_of_atoms": 0.5, "formation_energy_eV_per_atom": -0.87, "structure_is_by_analogy": true}, {"formula": "Ag", "share_of_atoms": 0.333}, {"formula": "Sb", "share_of_atoms": 0.167}], "energy_above_that_mixture_meV_per_atom": 36}, "structure": {"cell": {"a": 17.401, "b": 4.552, "c": 8.172, "beta": 115.38}, "sites": [["Sr", "4i", 0.1402, 0, 0.0631], ["Ag", "4i", 0.0537, 0, 0.4062], ["Ag", "4i", 0.3054, 0, 0.5346], ["Ag", "4i", 0.4042, 0, 0.3347], ["Sb", "4i", 0.2047, 0, 0.7253], ["Sb", "4i", 0.4786, 0, 0.8076]], "relaxed_in": "r²SCAN+rVV10", "before_relaxation": {"source": "a calculated one from the Alexandria database", "space_group": "C2/m", "cell": {"a": 17.728, "b": 4.613, "c": 8.233, "beta": 115.58}, "sites": [["Sr", "4i", 0.1391, 0, 0.0632], ["Ag", "4i", 0.0562, 0, 0.4084], ["Ag", "4i", 0.3066, 0, 0.5384], ["Ag", "4i", 0.3993, 0, 0.3246], ["Sb", "4i", 0.2069, 0, 0.7286], ["Sb", "4i", 0.4804, 0, 0.8065]]}}, "notes_on_the_results": {"notes": ["No lower state came from starting with parallel spins.", "Its electrons could fill whole bands, but these overlap the next by at least 1.19 eV."], "on_the_method": {"known_error": "On compounds with a large volume per atom in our tests, it missed measured formation enthalpies by 0.06 eV per atom and volumes by 1.7% on average. Its competing phases and elements may have used any of our builds. Put on one zero, their energies agreed within 0.13 meV per atom in nine of ten, but about one magnetic run in fifty ended in another state."}}, "run_times": {"relaxation_and_ground_state": ["The learned potential PET-MAD, first guess at the structure, which DFT may not use (12 atoms): 14 s on 4 vCPUs (AMD EPYC).", "r²SCAN+rVV10 single point (12 atoms, 36 k-points, spin-polarised): 13 s on 4 vCPUs (AMD EPYC).", "r²SCAN+rVV10 single point, 4 runs (12 atoms): from 5 s (135 k-points, light settings) to 15 s (135 k-points, spin-polarised, light settings) on 16 vCPUs, summing to 46 s.", "r²SCAN+rVV10 relaxation (12 atoms, 135 k-points, 7 steps): 12 s on 16 vCPUs (AMD EPYC).", "r²SCAN+rVV10 single point with band energies (12 atoms, 160 k-points, bands at 239 k-points): 30 s on 16 vCPUs (Intel Xeon).", "r²SCAN+rVV10 single point with density of states (12 atoms, 80 k-points, 640-point k-mesh for the density of states): 19 s on 16 vCPUs (Intel Xeon).", "r²SCAN+rVV10+SOC single point with density of states (12 atoms, 80 k-points, 640-point k-mesh for the density of states): 1.7 min on 16 vCPUs (Intel Xeon).", "Together these used 57 vCPU-minutes."]}}